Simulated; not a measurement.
{"formula": "Hg4TeSeS2", "space_group": "I-42m", "property": "thermal expansion", "method": {"name": "harmonic phonons by finite displacements in r²SCAN+rVV10", "program": "Our DFT code for the forces and phonopy 4.13 for the interpolation, with our own scripts for the force constants and sums", "known_error": "In our tests of r²SCAN, 11 of 136 crystals with a measured structure had an imaginary mode, and in 7 crystals whose lowest mode was at 20i to 73i cm⁻¹, VASP's lay within 9 cm⁻¹ of it."}, "notes": ["The electrons are smeared by 0.15 eV, which weakens any anomaly that comes from the Fermi surface.", "In a metal an imaginary mode can depend on the functional: in our test on a compound without moments, one of about 70i cm⁻¹ in r²SCAN was a real 75 in PBEsol.", "The k-points can move a metal's low modes far: in our tests a denser mesh raised one by half in one metal, and made a large imaginary one real in another.", "Wavevectors q are in the reciprocal axes of the conventional cell.", "The values leave out spin–orbit coupling."], "caution": "The crystal's structure or ground state is in some doubt; see the notes after the results.", "values": {"mean_linear_expansion_at_300_K_1e-6_per_K": null}, "structure": {"cell": {"a": 6.117, "c": 12.222}, "sites": [["Hg", "8i", 0.2406, 0.2406, 0.3649], ["Te", "2a", 0, 0, 0], ["Se", "2b", 0, 0, 0.5], ["S", "4d", 0, 0.5, 0.25]], "relaxed_in": "r²SCAN+rVV10", "starting_structure": "a calculated one from the Alexandria database"}, "ground_state": {"method": "r²SCAN+rVV10", "program": "our DFT code", "energy_above_hull_meV_per_atom": 45, "magnetic_order": "none"}, "notes_on_the_results": {"notes": ["No expansion was calculated, since the quasi-harmonic approximation needs every phonon to be real.", "There are imaginary modes at 1 of the 4 wavevectors that were calculated. The lowest calculated mode is 10i cm⁻¹ at the zone-boundary point q = (0, 0, 1). It has 94% of its kinetic energy on Hg, and moves the atoms mostly perpendicular to c. Hg moves furthest. So the crystal, as calculated, would probably distort at 0 K, unless zero-point motion prevents it. Heat can make such a structure stable, which harmonic phonons can't show.", "The remaining notes are on the crystal's structure and ground state.", "The ground state's bands, in r²SCAN+rVV10, touch or overlap only slightly, and that functional can close a real gap."]}, "run_times": {"this_property": ["Our DFT code, r²SCAN+rVV10 single point (8 atoms, 8×8×8 k-mesh): 40 s on 4 vCPUs (AMD EPYC).", "Our DFT code, r²SCAN+rVV10 single point, 61 runs: from 25 s (8 atoms, 1,024 k-points) to 2.7 min (16 atoms, 512 k-points) on 16 vCPUs, summing to 82 min.", "phonopy, phonon spectrum and thermal properties from given force constants (8 atoms): 1 s on 4 vCPUs (Intel Xeon).", "phonopy, phonon density of states from given force constants (8 atoms): 1 s on 4 vCPUs (Intel Xeon).", "Together these used 22 vCPU-hours."]}}